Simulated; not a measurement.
{"formula": "AgSn2SbTe4", "space_group": "P2/m", "property": "Bader charges", "method": {"name": "r²SCAN+rVV10, with Bader's analysis of the density", "program": "our DFT code", "known_error": "In our tests on over 100 crystals, our DFT code's and VASP's mean charges of an element differed by 0.01 e in the median, and by about 0.3 e at most, in perchlorates, where our DFT code's match a calculation with all the electrons."}, "notes": ["A Bader charge is not an oxidation state: in a salt it's usually smaller, and in an alloy it also counts how the atoms share the space.", "Our own script averages the atoms' charges, and gives any maximum of the density on a bond between two like atoms of a non-metal or metalloid to those atoms.", "Electrons between the atoms, as in an electride, count as an atom's unless the density has a maximum there.", "The values leave out spin–orbit coupling.", "The remaining notes are on the crystal's structure and ground state.", "r²SCAN+rVV10 puts Cu's and Ag's filled d levels too high, so such a compound's gap is typically 0.6 to 1.1 eV too narrow, and can close."], "values": {"mean_charges_e": {"Ag": 0.23, "Sn": 0.67, "Sb": 0.52, "Te": -0.52}, "mean_basin_volumes_Å3": {"Ag": 21.1, "Sn": 25.1, "Sb": 26.2, "Te": 34.6}}, "structure": {"cell": {"a": 7.521, "b": 4.426, "c": 7.526, "beta": 109.57}, "sites": [["Ag", "1a", 0, 0, 0], ["Sn", "1e", 0.5, 0.5, 0], ["Sn", "1g", 0.5, 0, 0.5], ["Sb", "1f", 0, 0.5, 0.5], ["Te", "2m", 0.2415, 0, 0.7556], ["Te", "2n", 0.2386, 0.5, 0.2412]], "relaxed_in": "r²SCAN+rVV10", "starting_structure": "a calculated one from the Alexandria database"}, "ground_state": {"method": "r²SCAN+rVV10", "program": "our DFT code", "energy_above_hull_meV_per_atom": 31, "magnetic_order": "none"}, "run_times": {"this_property": ["Our DFT code, r²SCAN+rVV10 single point with Bader charges (8 atoms, 384 k-points): 18 s on 16 vCPUs (AMD EPYC)."]}}